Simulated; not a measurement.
{"formula": "Sc5Ti", "space_group": "Cmmm", "property": "magnetic ground state among collinear orders", "method": {"name": "r²SCAN", "program": "dft", "known_error": "On metals with no moment on V to Ni or in an f shell in our tests, it told rightly whether a magnet has a net moment or is an antiferromagnet in 4 of 7, gave moments to 7 of 18 that have no magnetic order, and made weak magnets' moments several times too large. Its competing phases and elements may have used any of our builds. Put on one zero, their energies agreed within 0.13 meV per atom in nine of ten, but about one magnetic run in fifty ended in another state."}, "notes": ["The moments are spins alone, and a site's is that within a sphere whose radius is about 0.4 of its atom's shortest bond.", "A label such as Sc1 counts that element's sites, in the structure's order.", "The polarisation is averaged over about 0.1 eV.", "r²SCAN can give a metal moments that are too large, or that the real one lacks, and can choose the wrong order."], "caution": "Some of these results are doubtful; see the notes after them.", "structure": {"cell": {"a": 4.791, "b": 12.473, "c": 4.791}, "sites": [["Sc", "2a", 0, 0, 0], ["Sc", "4i", 0, 0.3357, 0], ["Sc", "4j", 0, 0.1644, 0.5], ["Ti", "2c", 0.5, 0, 0.5]], "relaxed_in": "r²SCAN", "starting_structure": "a calculated one from the Alexandria database"}, "values": {"magnetic_order": "ferromagnetic", "kind_of_order_is_decided_in_this_method": true, "net_moment_μB_per_formula_unit": 2.07, "magnetisation_T": 0.17, "site_moments_μB": {"Sc1": 0.46, "Sc2": -0.1, "Sc3": -0.17, "Ti": 1.65}, "spin_polarisation_at_fermi_level_percent": 19, "list_of_orders": [{"order": "parallel spins", "energy_meV_per_magnetic_atom": 0}, {"order": "spins opposed in all of the Ti–Ti pairs at 4.79 Å and half at 6.68 Å", "energy_meV_per_magnetic_atom": 106}, {"order": "spins opposed in 1/4 of the Ti–Ti pairs at 4.79 Å and none at 6.68 Å", "energy_meV_per_magnetic_atom": 115}, {"order": "spins opposed in half of the Ti–Ti pairs at 4.79 Å and all at 6.68 Å", "energy_meV_per_magnetic_atom": 154}]}, "ground_state": {"method": "r²SCAN", "program": "dft", "energy_above_hull_meV_per_atom": 108}, "notes_on_the_results": {"notes": ["By their coarse meshes of k-points, the list's energies can be several meV off.", "This is the lowest state found from 13 collinear starts. The list's distances and energies, per Ti, are from rougher runs with fewer k-points, on the structure relaxed from parallel spins. With the two compared states relaxed and with the full k-points, the best other state lies 36 meV per Ti higher. The list leaves out further states, from +163 up.", "The best other state, which lay at +106 meV per Ti in the rougher runs, has relaxed into a structure that differs from the ground state's by a strain of up to 7.3% and shifts of up to 0.04 Å. A start with parallel spins that is relaxed from there reaches no clearly lower form."]}}